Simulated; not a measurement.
{"formula": "ZrPt3Al2", "space_group": "P6_3/mmc", "property": "optical response and colour of a metal", "method": {"name": "r²SCAN", "program": "dft", "known_error": "In our tests on 21 metals, its reflectance near 633 nm missed the measured one by 4 percentage points in the median, but by 19 to 28 in copper, TiN and AuAl₂, and in an earlier test by 38 in VN."}, "notes": ["The spectrum is that of independent particles, without local fields or spin–orbit coupling. The free electrons' damping isn't calculated, but taken as 0.1 eV. The transitions between bands are smeared by 0.1 eV, and their lifetimes, which would smooth peaks and dips, are left out.", "A reflectance is a flat surface's at normal incidence, and the colour is that of its mirror reflection in daylight. They and ε are means over polarisations. The film is free-standing and has that mean ε, and the sunlight is AM1.5G. The sphere is far smaller than the wavelength, and a value for a range is a mean over photon energy. The dip is the lowest clear local minimum from 390 to 750 nm, and its place is only rough.", "The lowest plasmon is taken as the first energy at which ε₁ rises through zero with an ε₂ under 2, or under 5 if that zero is sharp. The strongest peak of energy loss can lie far higher. Over 8 eV ε₁ often grazes zero, so the plasmon can be many eV wide, and another zero could have counted. Its energy hasn't been tested against measurement."], "structure": {"cell": {"a": 4.28, "c": 12.212}, "sites": [["Zr", "2b", 0, 0, 0.25], ["Pt", "2a", 0, 0, 0], ["Pt", "4f", "1/3", "2/3", 0.1324], ["Al", "4f", "1/3", "2/3", 0.578]], "relaxed_in": "r²SCAN", "starting_structure": "a guess, made by putting other elements into another crystal's structure, and relaxing or resizing it with learned potentials"}, "values": {"unscreened_plasma_energy_of_free_electrons_eV": 4.12, "least_unscreened_plasma_energy_over_polarisations_eV": 3.45, "polarisation_of_plasmon_and_onset": "across c", "lowest_plasmon_eV": 17.18, "interband_onset_eV": null, "reflectance_percent": {"450 nm": 38, "550 nm": 41, "633 nm": 41, "650 nm": 40}, "permittivity_at_633_nm": {"ε1": 5.8, "ε2": 13}, "dip_in_reflectance": {"wavelength_nm": 440, "reflectance_percent": 38}, "interband_ε2": {"0.5 eV": 15, "0.75 eV": 42, "1 eV": 32, "1.25 eV": 25, "1.5 eV": 18, "2 eV": 13, "3 eV": 13, "5 eV": 11}, "colour_CIELAB": {"L*": 70, "a*": 1, "b*": 2, "C*": 2}, "sunlight_absorbed_by_an_opaque_piece_percent": 49, "daylight_through_a_10_nm_film_percent": 34, "width_of_hyperbolic_range_eV": 0.0, "absorption_of_a_small_sphere_in_water_um2_per_um3": {"400 to 700 nm": 13, "700 to 1350 nm": 7.9}, "mean_interband_ε2_from_800_to_2500_nm": 28}, "ground_state": {"method": "r²SCAN", "program": "dft", "energy_above_hull_meV_per_atom": 18, "magnetic_order": "none"}, "notes_on_the_results": {"notes": ["The free electrons' plasma energy is 4.12 eV (4.4 across c and 3.4 along c). The plasmon is given for light polarised across c, where the crystal conducts best. That polarisation's ε₁ first rises through zero at 1.63 eV, but with an ε₂ of 9.4 that is too damped to count as a plasmon. The lowest zero that is sharp, or has little loss, is the plasmon at 17.18 eV.", "Up to 8 eV, the mean ε₂ of the transitions between bands has local peaks of 42 at 0.8 eV and 16 at 3.4 eV. For light polarised across c, the ε₂ of the transitions between bands is already over 1 at 0.3 eV, the lowest energy that is looked at, so no onset is given. A clear window, in which it stays under 1 just above the plasmon, is looked for only where the plasmon lies under 5 eV.", "At 633 nm, by axis, ε is 6.9 + 11i across c and 3.6 + 18i along c. Depending on the polarisation, it reflects 37% across c and 49% along c, a contrast of 11 points by the unrounded values.", "Between 0.5 and 5 eV, a small sphere of it in water absorbs with its most prominent peak at 1.65 eV, where its cross-section for each volume is 14 μm² per μm³ and ε is 0.55 + 9.1i for the polarisation that absorbs most. By 5 eV that cross-section has risen further, to 44. The sphere's plasmon needs ε₁ near −3.5 and a small ε₂.", "From 0.46 eV to 1.32 eV, ε₁ is negative for one polarisation and positive for another, and that is the widest of several such stretches. But to count as hyperbolic it has to be larger in size than ε₂ in both, and no such range is 0.05 eV wide. Within that stretch it comes nearest at 0.54 eV, where ε is −31 + 30i across c and 23 + 23i along c."]}, "run_times": {"this_property": ["r²SCAN single point with independent-particle optics (12 atoms, 400 k-points, 173 bands, k·p interpolation between the k-points): 1.8 min on 4 vCPUs (AMD EPYC)."]}}